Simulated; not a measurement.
{"formula": "Rb4OBrCl", "space_group": "Cmcm", "property": "relaxed structure and formation energy", "method": {"name": "r²SCAN+rVV10", "program": "dft"}, "notes": ["A learned potential took the relaxation's first steps, and DFT finished it. No distortion of lower symmetry was looked for, except any that an order of spins or orbitals brings, so the crystal may be unstable against one.", "The hull is built from a list of measured and predicted phases of these elements, in the same method. Most of those were relaxed by a learned potential and then loosely by DFT, which in a few left the potential's cell as it was.", "A label such as Rb1 counts that element's sites, in the structure's order.", "The formation energy is relative to bcc Rb, O₂ molecules, solid Br₂ and Cl₂ molecules.", "Our list of phases has no other structure of this formula, so none was compared."], "caution": "Some of these results are doubtful; see the notes after them.", "structure": {"cell": {"a": 7.56, "b": 16.817, "c": 7.569}, "sites": [["Rb", "4c", 0, 0.089, 0.25], ["Rb", "4c", 0, 0.4045, 0.25], ["Rb", "8d", 0.25, 0.25, 0], ["O", "4c", 0, 0.2471, 0.25], ["Br", "4c", 0, 0.6072, 0.25], ["Cl", "4c", 0, 0.888, 0.25]], "relaxed_in": "r²SCAN+rVV10", "before_relaxation": {"source": "a calculated one from the Alexandria database", "space_group": "Cmcm", "cell": {"a": 7.785, "b": 17.186, "c": 7.791}, "sites": [["Rb", "4c", 0, 0.0902, 0.25], ["Rb", "4c", 0, 0.4045, 0.25], ["Rb", "8d", 0.25, 0.25, 0], ["O", "4c", 0, 0.248, 0.25], ["Br", "4c", 0, 0.6066, 0.25], ["Cl", "4c", 0, 0.8902, 0.25]]}}, "values": {"formation_energy_eV_per_atom": -1.679, "energy_above_hull_meV_per_atom": 35, "cohesive_energy_eV_per_atom": 2.96, "band_gap_eV": 0.77, "gap_is_direct": true, "least_direct_gap_eV": 0.77, "density_g_per_cm3": 3.27, "volume_Å3_per_atom": 34.37, "magnetic_order": "none", "dimensions_of_bonding": 3, "is_polar": false, "nearest_neighbours_Å": {"Rb–O": 2.65, "Rb–Cl": 3.38, "Rb–Br": 3.41}, "neighbours": {"Rb1": "1 O at 2.66 Å, 3 Cl (1 at 3.38 and 2 at 3.80 Å), 2 Br at 3.79 Å and 4 Rb at 3.81 Å [RbOCl₃Br₂ octahedron, uneven bonds, angles 84 to 96°]", "Rb2": "1 O at 2.65 Å, 3 Br (1 at 3.41 and 2 at 3.79 Å), 4 Rb at 3.73 Å and 2 Cl at 3.79 Å [RbOBr₃Cl₂ octahedron, uneven bonds, angles 86 to 94°]", "Rb3": "2 O at 2.67 Å (180° apart), 2 Cl at 3.54 Å and 2 Br at 3.59 Å [RbO₂Cl₂Br₂ octahedron, angles 83 to 97°]", "O": "6 Rb (1 at 2.65, 1 at 2.66 and 4 at 2.67 Å)", "Br": "9 Rb (1 at 3.41, 4 at 3.59 and 4 at 3.79 Å)", "Cl": "9 Rb at 3.38 to 3.80 Å"}, "lowest_mixture_of_other_formulas": [{"formula": "Rb3OCl", "space_group": "Pnma", "share_of_atoms": 0.476, "formation_energy_eV_per_atom": -1.596, "structure_is_from": "the Materials Project"}, {"formula": "Rb6OBr4", "space_group": "R-3c", "share_of_atoms": 0.393, "formation_energy_eV_per_atom": -1.77, "structure_is_from": "the Materials Project"}, {"formula": "Rb6OCl4", "space_group": "R-3c", "share_of_atoms": 0.131, "formation_energy_eV_per_atom": -1.976, "structure_is_from": "the Materials Project"}], "energy_above_that_mixture_meV_per_atom": 35}, "notes_on_the_results": {"notes": ["No moments survive from a start with parallel spins.", "The band gap is direct, at Γ.", "At its size, the gap in r²SCAN+rVV10 is typically 20 to 40% too narrow, by our tests, and can be under half the real one."], "on_the_method": {"known_error": "On compounds with a large volume per atom in our tests, it missed measured formation enthalpies by 0.06 eV per atom and volumes by 1.7% on average. Its competing phases and elements may have used any of our builds. Put on one zero, their energies agreed within 0.13 meV per atom in nine of ten, but about one magnetic run in fifty ended in another state."}}, "run_times": {"relaxation_and_ground_state": ["The learned potential PET-MAD, first guess at the structure, which DFT may not use (14 atoms): 12 s on 4 vCPUs (Intel Xeon).", "r²SCAN+rVV10 single point, 2 runs (14 atoms): 20 s (3×3×3 k-mesh, spin-polarised) and 22 s (90 k-points) on 4 vCPUs (Intel Xeon).", "r²SCAN+rVV10 relaxation (14 atoms, 36 k-points, 6 steps): 9 s on 16 vCPUs (Intel Xeon).", "r²SCAN+rVV10 single point with band energies (14 atoms, 48 k-points, bands at 76 k-points): 22 s on 16 vCPUs (Intel Xeon).", "r²SCAN+rVV10 single point with band energies, 3 runs (14 atoms, 48 k-points): from 17 s (bands at 5 k-points) to 20 s (bands at 7 k-points) on 4 vCPUs (Intel Xeon), summing to 55 s.", "Together these used 16 vCPU-minutes."]}}